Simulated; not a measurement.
{"formula": "GaAlAs2", "space_group": "P-4m2", "property": "a dopant's or impurity's charge states, levels and formation energy", "of": {"defect": "Si on As's site"}, "series": ["Guests on As's site in GaAlAs2 (P-4m2)", "Si on As's site in different crystals"], "results": {"r²SCAN": {"method": {"name": "r²SCAN supercell at one k-point, searched from several starting structures in PBEsol, corrected for its size, and set against HSE06's band edges, with the energies of the states that are stable or nearly so from a larger supercell of 96 atoms at four k-points", "program": "VASP 6.6.1 for the supercells and the alignment of the band edges, and our DFT code for the host's permittivities, gap in HSE06 and competing phases, with our own scripts for the search, the relaxations and the size correction", "known_error": "As it's run here, 23 levels of single acceptors were 0.20 eV from measured ones on average, or 48% of their mean depth, and mostly too deep. It gave no value for 1 more, which may be the harder ones. The tests of the method as it's run here weren't blind: the calculation, and our rules for which values count, were refined after results on those cases had been seen, though nothing was fitted to them. With earlier builds and no larger supercell, a blind test missed our pass mark on 15 acceptors, whose depths were 0.20 eV from measured ones on average (75% of the mean depth), and mostly too large. Formation energies were checked only for 8 interstitial 3d metals in Si, and were 0.43 eV (16%) from measured ones on average, and mostly too low.", "formation_energies": "They are VASP's, all shifted by under 0.01 eV, which is our DFT code's difference from it on single points at a charge of −1, each with its own elements. That is because VASP's PAW files here are lighter."}, "values": {"host_band_gap_in_HSE06_eV": 1.85, "stable_charges": [0, -1], "transition_levels": [{"charges": "0/-1", "above_valence_band_eV": 0.1, "below_conduction_band_eV": 1.74, "kind": "probably a shallow acceptor"}], "formation_energy_with_fermi_level_at_valence_band_top_eV": {"0": 1.47, "-1": 1.57}, "formation_energy_with_fermi_level_in_mid_gap_eV": 0.65, "growth_for_these_energies": {"favours_the_defect": "most", "chemical_potentials_from_elements_at_0_K_eV": {"Si": 0.0, "As": -0.9}, "in_equilibrium_with": ["elemental Ga", "elemental Si", "solid GaAs from the Materials Project"]}, "unpaired_electrons": {"0": 1, "-1": 0}}, "bader_charges": {"method": "Bader's partition of r²SCAN's density in our DFT code, on VASP's structures and spins, in units of e. They are usually much smaller than formal charges.", "by_the_cell's_charge": {"0": {"guest": -1.25, "atom_that_it_replaces": -1.45, "nearest_neighbours": [{"element": "Ga", "count": 2, "mean_charge": 0.59, "in_the_perfect_crystal": 0.79}, {"element": "Al", "count": 2, "mean_charge": 2.05, "in_the_perfect_crystal": 2.11}]}, "−1": {"guest": -1.28, "atom_that_it_replaces": -1.45, "nearest_neighbours": [{"element": "Ga", "count": 2, "mean_charge": 0.57, "in_the_perfect_crystal": 0.79}, {"element": "Al", "count": 2, "mean_charge": 2.05, "in_the_perfect_crystal": 2.11}]}}}, "second_code": {"method": "Our DFT code repeated the stable states in r²SCAN as single points on VASP's structures and spins, with its own PAW files and its own energies of the elements. It then searched each for a lower electronic state, with the spin free and the atoms held. The structures, the band edges, any change in a larger supercell and any hydrogen-like estimate are taken from the first calculation, so those aren't checked.", "levels_above_valence_band": {"(0/−1)": {"VASP_eV": 0.1, "dft_eV": 0.1, "difference_as_percent_of_the_gap": 0.0}}, "formation_energy_from_the_elements_in_mid_gap": {"VASP_eV": 1.55, "dft_eV": 1.55, "difference_as_percent": -0.2}, "search_by_charge": {"0": "It found no state more than 0.05 eV lower.", "−1": "It found no state more than 0.05 eV lower."}}}, "HSE06": {"method": {"name": "HSE06 supercell at one k-point, with the atoms relaxed from where r²SCAN left them after a search in PBEsol, and corrected for its size, with r²SCAN's changes of energy in a larger supercell of 96 atoms at four k-points", "program": "Our DFT code, after the semilocal runs in VASP 6.6.1, with our own scripts for the search, the relaxations and the size correction", "known_error": "As it's run here, 22 levels of single acceptors were 0.12 eV from measured ones on average, or 29% of their mean depth. It gave no value for 2 more, which may be the harder ones. The tests of the method as it's run here weren't blind: the calculation, and our rules for which values count, were refined after results on those cases had been seen, though nothing was fitted to them."}, "values": {"host_band_gap_eV": 1.85, "stable_charges": [0, -1], "transition_levels": [{"charges": "0/-1", "above_valence_band_eV": 0.2, "below_conduction_band_eV": 1.65, "doubt": "Its hole may be widely spread, which in so small a cell makes it too deep"}]}}, "DD-RSH-CAM": {"method": {"name": "DD-RSH-CAM supercell at one k-point, with the atoms relaxed from where r²SCAN left them after a search in PBEsol, and corrected for its size, with r²SCAN's changes of energy in a larger supercell of 96 atoms at four k-points", "program": "Our DFT code, after the semilocal runs in VASP 6.6.1, with our own scripts for the search, the relaxations and the size correction", "known_error": "As it's run here, 20 levels of single acceptors were 0.53 eV from measured ones on average, or 122% of their mean depth, and mostly too deep. We count that as a miss. It gave no value for 4 more, which may be the harder ones. The tests of the method as it's run here weren't blind: the calculation, and our rules for which values count, were refined after results on those cases had been seen, though nothing was fitted to them."}, "values": {"host_band_gap_eV": 2.01, "stable_charges": [0, -1], "transition_levels": [{"charges": "0/-1", "above_valence_band_eV": 0.29, "below_conduction_band_eV": 1.72, "doubt": "Its hole may be widely spread, which in so small a cell makes it too deep"}]}}}, "agreement": "The functionals r²SCAN, HSE06 and DD-RSH-CAM agree that this defect can turn negative (an acceptor level), and that it is stable at a charge of 0 and −1. A level counts here however deep it is, and needn't dope the crystal. The one level that can be compared is (0/−1): r²SCAN, HSE06 and DD-RSH-CAM put it 5%, 11% and 14% of the way up their gaps, and differ by 9% of the gap. These results aren't independent: the hybrids start from r²SCAN's structures and spins, or from each other's, and try no other charge, and r²SCAN takes HSE06's band edges.", "formation_energy_from_the_elements_in_mid_gap": {"about": "The guest comes from its element at 0 K, and any atom that it replaces returns to its own, so no compound limits their chemical potentials. The Fermi level is in the middle of HSE06's gap, and each method has its own lowest charge there. The elements have r²SCAN's structures and magnetic orders in each method, but for weak moments and moves worth under 0.05 eV, and any change that r²SCAN found in a larger supercell is added in each. Unless it's noted otherwise, the r²SCAN and rev-vdW-DF2 values are VASP's, shifted by our DFT code's difference from it on single points in r²SCAN. The HSE06 value comes from the same code and supercells as its levels, with no dispersion forces. The rev-vdW-DF2 value comes from single points in VASP on r²SCAN's structures and spins, at each charge within 0.5 eV of the lowest in r²SCAN. HSE06's and rev-vdW-DF2's formation energies haven't been checked against measurements.", "r²SCAN": {"program": "VASP, shifted towards our DFT code", "charge": -1, "energy_eV": 1.55}, "HSE06": {"program": "our DFT code", "charge": -1, "energy_eV": 1.58, "by_charge_with_fermi_level_at_valence_band_top_eV": {"0": 2.31, "−1": 2.5}}, "rev-vdW-DF2": {"program": "VASP, shifted towards our DFT code", "charge": -1, "energy_eV": 1.32}, "agreement": {"on_the_sign": "they agree", "spread_eV": 0.26, "spread_as_percent_of_the_mean_size": 18}}, "explaining_quantities": {"about": "These are for the first supercell, and the charges that came out stable, except those whose energy is only an estimate. Each functional relaxes from the last one's structure, and stops once it's predicted to gain under 8 meV more (16 in r²SCAN, after its first step), so distances may be a few hundredths of an Å off its own minimum, or still the last one's. One k-point can split bonds that should be equal, by as much as 6% for a soft centre in a narrow gap, and so a splitting of that size doesn't show a real distortion. A guest's move off its site may be false too. Orbitals are Kohn–Sham ones at the supercell's one k-point, which misses the band edges, and count from that functional's own valence-band top with no correction for the cell's charge, so they aren't transition levels. The nearest atoms needn't all be bonded.", "host_band_edges_on_r²SCAN's_structure_with_the_mean_potentials_aligned": {"r²SCAN": {"valence_band_top_eV": 0.0, "conduction_band_bottom_eV": 1.45}, "HSE06": {"valence_band_top_eV": -0.2, "conduction_band_bottom_eV": 1.65}}, "host_static_permittivity_in_r²SCAN_principal_values": [11.8, 11.8, 11.8], "r²SCAN": {"moments_and_shares": "within VASP's atomic spheres", "nearest_atoms_of_the_replaced_atom_Å": {"Al": [2.46, 2.45], "Ga": [2.46, 2.46]}, "by_charge": {"0": {"no_atom_moved_in_this_functional": true, "nearest_atoms_Å": {"Ga": [2.4, 2.41], "Al": [2.4, 2.4]}, "guest_off_its_site_Å": 0.03, "largest_move_of_a_host_atom_Å": 0.08, "the_cell's_moment_μB": 1, "moment_on_the_guest_μB": 0.05, "highest_filled_orbital": {"eV": -0.01, "percent_on_the_guest": 6}, "lowest_empty_orbital": {"eV": 0.13, "percent_on_the_guest": 8}}, "-1": {"no_atom_moved_in_this_functional": true, "nearest_atoms_Å": {"Ga": [2.38, 2.38], "Al": [2.41, 2.41]}, "guest_off_its_site_Å": 0.01, "largest_move_of_a_host_atom_Å": 0.09, "the_cell's_moment_μB": 0, "highest_filled_orbital": {"eV": 0.04, "percent_on_the_guest": 7}, "lowest_empty_orbital": {"eV": 2.16, "percent_on_the_guest": 0}}}}, "HSE06": {"moments_and_shares": "Hirshfeld's and Voronoi's, in our DFT code", "nearest_atoms_of_the_replaced_atom_Å": {"Al": [2.46, 2.45], "Ga": [2.46, 2.46]}, "by_charge": {"0": {"nearest_atoms_Å": {"Al": [2.41, 2.41], "Ga": [2.42, 2.43]}, "guest_off_its_site_Å": 0.04, "largest_move_of_a_host_atom_Å": 0.08, "the_cell's_moment_μB": 1, "moment_on_the_guest_μB": 0.14, "highest_filled_orbital": {"eV": -0.05, "percent_on_the_guest": 7}, "lowest_empty_orbital": {"eV": 0.35, "percent_on_the_guest": 12}}, "-1": {"no_atom_moved_in_this_functional": true, "nearest_atoms_Å": {"Ga": [2.38, 2.38], "Al": [2.41, 2.41]}, "guest_off_its_site_Å": 0.01, "largest_move_of_a_host_atom_Å": 0.09, "the_cell's_moment_μB": 0, "highest_filled_orbital": {"eV": 0.01, "percent_on_the_guest": 8}, "lowest_empty_orbital": {"eV": 2.52, "percent_on_the_guest": 2}}}}, "DD-RSH-CAM": {"moments_and_shares": "Hirshfeld's and Voronoi's, in our DFT code", "nearest_atoms_of_the_replaced_atom_Å": {"Al": [2.45, 2.45], "Ga": [2.46, 2.46]}, "by_charge": {"0": {"nearest_atoms_Å": {"Al": [2.4, 2.41], "Ga": [2.42, 2.43]}, "guest_off_its_site_Å": 0.04, "largest_move_of_a_host_atom_Å": 0.08, "the_cell's_moment_μB": 1, "moment_on_the_guest_μB": 0.14, "highest_filled_orbital": {"eV": -0.04, "percent_on_the_guest": 8}, "lowest_empty_orbital": {"eV": 0.51, "percent_on_the_guest": 13}}, "-1": {"no_atom_moved_in_this_functional": true, "nearest_atoms_Å": {"Ga": [2.38, 2.38], "Al": [2.4, 2.4]}, "guest_off_its_site_Å": 0.01, "largest_move_of_a_host_atom_Å": 0.09, "the_cell's_moment_μB": 0, "highest_filled_orbital": {"eV": 0.02, "percent_on_the_guest": 9}, "lowest_empty_orbital": {"eV": 2.6, "percent_on_the_guest": 2}}}}}, "structure": {"host": {"relaxed_in": "r²SCAN", "relaxed_by": "our DFT code", "cell": {"a": 4.014, "c": 5.669}, "sites": [["Ga", "1a", 0, 0, 0], ["Al", "1c", 0.5, 0.5, 0.5], ["As", "2g", 0, 0.5, 0.2507]], "starting_structure": "an ordered model of a disordered alloy, made by putting other elements into a structure from the Materials Project or the Crystallography Open Database and relaxing it with the learned potential PET-OMat"}, "defect_in_r²SCAN": {"supercell_vectors_Å": [[-4.014, -8.028, -5.669], [4.014, -8.028, 5.669], [-8.028, 4.014, 5.669]], "the_16_nearest_atoms_from_the_guest_by_charge_Å": {"0": [["Ga", 0.0, 1.92, -1.44], ["Al", -1.99, 0.0, 1.35], ["Al", 1.99, 0.01, 1.35], ["Ga", 0.0, -1.93, -1.44], ["As", 0.01, -3.98, -0.04], ["As", 2.02, -2.0, 2.8], ["As", 0.0, 3.99, -0.04], ["As", -2.02, -2.0, 2.8], ["As", -2.02, 2.01, 2.8], ["As", 2.02, 2.01, 2.8], ["As", 4.03, 0.02, -0.01], ["As", -4.03, 0.0, -0.02], ["As", 2.01, -2.01, -2.88], ["As", -2.0, 2.01, -2.88], ["As", -2.0, -2.02, -2.88], ["As", 2.0, 2.02, -2.88]], "-1": [["Ga", 0.0, 1.94, -1.38], ["Ga", 0.0, -1.93, -1.39], ["Al", 1.97, 0.01, 1.38], ["Al", -1.98, 0.01, 1.37], ["As", 2.02, -2.0, 2.81], ["As", -2.02, -2.0, 2.81], ["As", 2.02, 2.0, 2.81], ["As", 0.01, -4.0, -0.03], ["As", -2.02, 2.01, 2.81], ["As", -0.01, 4.01, -0.03], ["As", 4.02, 0.01, 0.0], ["As", -4.03, 0.0, -0.01], ["As", -1.99, 2.02, -2.86], ["As", 1.99, 2.02, -2.86], ["As", 2.0, -2.02, -2.86], ["As", -1.99, -2.02, -2.86]]}}}, "notes": {"on all the methods": ["Charges from +1 to −1 were calculated, in a supercell of 48 atoms whose images lie 10.6 Å apart. There, at one mean-value k-point, away from Γ, VASP relaxed 25 defect structures with PBEsol, and then, with r²SCAN, the best at each charge that the defect held. A relaxation stops, often at its first step in the second functional, once it is predicted to gain under 4 meV more in the first or 8 meV in the second (16 after its first step), and that gain is counted. One that runs out of steps may have up to 50 meV left. The size correction (after Kumagai and Oba) uses a static permittivity of 11.8. Of the structures in PBEsol, 12 began from random distortions, at charges of +1, 0 and −1. Where PBEsol left other forms near the best there, the lowest few were relaxed in r²SCAN too. That stage found no clearly lower state that is counted.", "Only the nearest neighbours are listed, so longer bonds may be left out.", "Every value leaves out spin–orbit coupling, which in r²SCAN narrows the host's gap by 0.10 eV (7%).", "The host was relaxed with its symmetry kept. On a coarser k-mesh that both codes took, VASP's gap with the supercell's PAW files differs from our DFT code's in HSE06 by −0.003 eV (−0.2%), and in DD-RSH-CAM by −0.003 eV (−0.2%).", "DD-RSH-CAM's share of exact exchange comes from the electronic permittivity in r²SCAN, and wasn't made self-consistent. Fitted to the screening in the random-phase approximation on r²SCAN's bands, its inverse range is 1.20 Å⁻¹.", "The search can still miss a lower structure. In 91 settled defects of a random sample, twelve further random starting structures at each charge that they held lowered the least energy at some Fermi level by over 0.1 eV in 11, in r²SCAN's first supercell. The median of those falls was 0.4 eV (17% of the gap), and the largest 1.9 eV. Counting unstable charges too, 27 of 424 states fell by over 0.1 eV. This record's values include no such further random structures.", "To scale any error here, 0.1 eV is 5.4% of this crystal's gap in HSE06. The tests and other runs of ours that the methods' notes cite mostly used earlier builds of the programs."], "on r²SCAN": ["Aligned by the mean electrostatic potential, HSE06's valence-band top lies 0.20 eV below r²SCAN's, and its conduction-band bottom 0.19 eV above r²SCAN's, whose gap is 1.45 eV with the supercell's settings. Unless it is said below, a deep level stays put while those edges move, so its depth changes by that edge's shift.", "With r²SCAN, VASP also relaxed the states that are stable or nearly so in a larger supercell, of 96 atoms whose images lie 13.9 Å apart, and corrected them likewise. That changed their energies by +0.17 eV at +1, +0.07 eV at 0 and −0.02 eV at −1. In that cell they and the perfect crystal were last relaxed with four k-points in place of one, which by itself changed their energies by up to 0.01 eV, except that a state with a trapped or a widely spread carrier kept one, and takes that change from a state without it. The results include those changes, while the structures are the first cell's. Any other charge takes the change of the nearest one that was repeated. Counting from the valence-band top, the first cell alone gave (0/−1) at 0.19 eV.", "At a charge of 0 the hole has a wide orbital made of the band's own states, so that hole's energy is counted from the valence-band top, and moves with it from r²SCAN to HSE06.", "At a charge of −1, it has 2 Ga at 2.38 Å and 2 Al at 2.41 Å, where As had 2 Al at 2.45 Å and 2 Ga at 2.46 Å. At a charge of 0, with one unpaired electron, it has 2 Ga at 2.41 Å and 2 Al at 2.40 Å, where As had 2 Al at 2.45 Å and 2 Ga at 2.46 Å.", "These energies put the crystal 4 meV per atom above its competing phases of other formulas, which is within the functional's error, so it is taken as level with them, which narrows the chemical potentials' range or fixes them.", "With the Fermi level at the valence-band top, the formation energy is 1.63 eV at a charge of +1. By these runs that charge is never stable, and in a larger cell the defect may not keep it.", "With the Fermi level less than 0.28 eV below the conduction-band bottom its energy is below zero, so it would form until it had pushed the Fermi level back.", "The level (0/−1) is probably shallow, since nearly all of its depth is the correction for the cell's size.", "The chemical potentials rest on energies at 0 K in r²SCAN, by our DFT code, of the elements, the host and any competing phases, each relaxed within its symmetry and searched for lower magnetic states in small cells. Those phases were picked from lists of known and predicted crystals by earlier calculations and learned potentials' estimates, so one may have been missed. Unmeasured cells that seem to be only the host with a little of the guest weren't counted."], "on HSE06": ["Our DFT code then relaxed the perfect cell and four of the defect's structures in HSE06, on the same lattice. The perfect cell's atoms hardly moved. The valence-band top and the gap of 1.85 eV are HSE06's by our DFT code for the crystal's own cell, whose atoms were relaxed likewise, but on a k-mesh and with its symmetry kept. That hardly changed the gap.", "A carrier is widely spread in the hybrid. In so small a cell such a hole's exchange with itself and the size correction tend to make its level too deep, and it may really be shallow.", "At each structure's end our DFT code searched for a lower electronic state, with the net spin free. The atoms were held in that search, so it can miss a state that is lower only once they have moved. For the states that count it found none more than 0.03 eV lower.", "With r²SCAN, VASP also relaxed the states that are stable or nearly so in a larger supercell, of 96 atoms whose images lie 13.9 Å apart, and corrected them likewise. That changed their energies by +0.17 eV at +1, +0.07 eV at 0 and −0.02 eV at −1. In that cell they and the perfect crystal were last relaxed with four k-points in place of one, which by itself changed their energies by up to 0.01 eV, except that a state with a trapped or a widely spread carrier kept one, and takes that change from a state without it. HSE06 wasn't run in that cell, and its energies at those charges are given the same changes. Any other charge takes the change of the nearest one that was repeated.", "As the Fermi level rises through the gap, the defect's charge goes from 0 to −1. (0/−1) lies 0.20 eV above the valence-band top and 1.65 eV below the conduction-band bottom. No positive state was found to be stable in the gap (though the crossing (+1/0) lies only 0.09 eV inside the valence band).", "Counting from the valence-band top, the study from r²SCAN's energies, in the same gap, has (0/−1) at 0.10 eV.", "At a charge of −1, it has 2 Ga at 2.38 Å and 2 Al at 2.41 Å, where As had 2 Al at 2.45 Å and 2 Ga at 2.46 Å. At a charge of 0, with one unpaired electron and 36% of the atoms' spin on one Si, two As and one Ga, it has 2 Al at 2.41 Å and 2 Ga at 2.42 Å, where As had 2 Al at 2.45 Å and 2 Ga at 2.46 Å.", "The defect's own relaxation in HSE06 gained 0.01 eV at +1, 0.01 eV at 0 and 0.00 eV at −1. At a charge of 0 a carrier has a wide orbital, which in so small a cell gains up to 0.12 eV too much by exchange with itself, so it may be bound that much less.", "The following capture's numbers are only for information, and aren't settled, since a carrier has a wide orbital, which so small a cell confines. At a charge of 0 the defect can capture an electron from the conduction-band bottom, which frees 1.65 eV. The atoms then move, by 1.0 amu^½ Å in mass-weighted distance, and give 0.10 eV to phonons, so the emission peaks at 1.55 eV. Of that relaxation, 0.03 eV is the correction for the cell's size, mostly for the ions' polarisation beyond it. The motion and its forces are only those within the cell. They relax too little within the cell for the phonons' energy to be told from noise, but by a classical estimate the band is 0.17 eV wide at half its height at 300 K. As it came, that energy is 35 meV, for a Huang–Rhys factor of 3.0, which is only for information. The two states' parabolas cross 5.8 eV up, which is the classical barrier to capture without light. Any error in HSE06's gap passes into these energies."], "on DD-RSH-CAM": ["Our DFT code then relaxed the perfect cell and four of the defect's structures in DD-RSH-CAM, on the same lattice. The perfect cell's atoms moved by up to 0.01 Å, which gained 0.01 eV, and the defect's structures were given the same moves beforehand. The valence-band top and the gap of 2.01 eV are DD-RSH-CAM's by our DFT code for the crystal's own cell, whose atoms were relaxed likewise, but on a k-mesh and with its symmetry kept. That narrowed the gap by 0.01 eV. DD-RSH-CAM's share of exact exchange falls from 100% at short range to 10% at long range, which is the inverse of the crystal's electronic permittivity, and is half way between at 0.4 Å.", "A carrier is widely spread in the hybrid. In so small a cell such a hole's exchange with itself and the size correction tend to make its level too deep, and it may really be shallow.", "At each structure's end our DFT code searched for a lower electronic state, with the net spin free. The atoms were held in that search, so it can miss a state that is lower only once they have moved. For the states that count it found none more than 0.03 eV lower.", "With r²SCAN, VASP also relaxed the states that are stable or nearly so in a larger supercell, of 96 atoms whose images lie 13.9 Å apart, and corrected them likewise. That changed their energies by +0.17 eV at +1, +0.07 eV at 0 and −0.02 eV at −1. In that cell they and the perfect crystal were last relaxed with four k-points in place of one, which by itself changed their energies by up to 0.01 eV, except that a state with a trapped or a widely spread carrier kept one, and takes that change from a state without it. DD-RSH-CAM wasn't run in that cell, and its energies at those charges are given the same changes. Any other charge takes the change of the nearest one that was repeated.", "As the Fermi level rises through the gap, the defect's charge goes from 0 to −1. (0/−1) lies 0.29 eV above the valence-band top and 1.72 eV below the conduction-band bottom. No positive state was found to be stable in the gap (though +1 misses by under 0.01 eV).", "Counting from the valence-band top, the study from r²SCAN's energies, in HSE06's gap of 1.8 eV, has (0/−1) at 0.10 eV. That puts (0/−1) 1.74 eV below HSE06's conduction-band bottom.", "At a charge of −1, it has 2 Ga at 2.38 Å and 2 Al at 2.40 Å, where As had 2 Al at 2.45 Å and 2 Ga at 2.46 Å. At a charge of 0, with one unpaired electron and 36% of the atoms' spin on one Si, two As and one Ga, it has 2 Al at 2.41 Å and 2 Ga at 2.43 Å, where As had 2 Al at 2.45 Å and 2 Ga at 2.46 Å.", "The defect's own relaxation in DD-RSH-CAM gained 0.01 eV at +1, 0.01 eV at 0 and 0.00 eV at −1. At a charge of 0 a carrier has a wide orbital, which in so small a cell gains up to 0.19 eV too much by exchange with itself, so it may be bound that much less.", "The following capture's numbers are only for information, and aren't settled, since a carrier has a wide orbital, which so small a cell confines. At a charge of 0 the defect can capture an electron from the conduction-band bottom, which frees 1.72 eV. The atoms then move, by 1.0 amu^½ Å in mass-weighted distance, and give 0.10 eV to phonons, so the emission peaks at 1.62 eV. Of that relaxation, 0.03 eV is the correction for the cell's size, mostly for the ions' polarisation beyond it. The motion and its forces are only those within the cell. They relax too little within the cell for the phonons' energy to be told from noise, but by a classical estimate the band is 0.17 eV wide at half its height at 300 K. As it came, that energy is 35 meV, for a Huang–Rhys factor of 3.0, which is only for information. The two states' parabolas cross 6.3 eV up, which is the classical barrier to capture without light. Any error in DD-RSH-CAM's gap passes into these energies."]}, "run_times": ["HSE06 single point, with a search for lower states, in our DFT code, 2 runs (48 atoms): 47 to 100 s each on 8 vCPUs (AMD EPYC).", "HSE06 relaxation, with a search for lower states, in our DFT code, 5 runs (48 atoms): 65 to 637 s each on 8 vCPUs (AMD EPYC).", "HSE06 band edges of the host in our DFT code (4 atoms): 5 s on 16 vCPUs (AMD EPYC).", "HSE06 relaxation of the host's own cell in our DFT code (4 atoms): 9 s on 8 vCPUs (AMD EPYC).", "HSE06 band edges of the host in our DFT code (4 atoms): 15 s on 8 vCPUs (Intel Xeon).", "DD-RSH-CAM single point, with a search for lower states, in our DFT code, 2 runs (48 atoms): 87 to 183 s each on 8 vCPUs (AMD EPYC, Intel Xeon).", "DD-RSH-CAM relaxation, with a search for lower states, in our DFT code, 5 runs (48 atoms): 120 to 902 s each on 8 vCPUs (AMD EPYC).", "DD-RSH-CAM band edges of the host in our DFT code (4 atoms): 6 s on 16 vCPUs (AMD EPYC).", "DD-RSH-CAM relaxation of the host's own cell in our DFT code (4 atoms): 11 s on 8 vCPUs (AMD EPYC).", "DD-RSH-CAM band edges of the host in our DFT code (4 atoms): 22 s on 8 vCPUs (Intel Xeon).", "HSE06 single point of a reference in our DFT code, 2 runs (2 atoms): 7 to 28 s each on 8 vCPUs (AMD EPYC).", "r²SCAN single point, with a search for lower states, in our DFT code, 3 runs (48 atoms): 27 to 84 s each on 8 vCPUs (AMD EPYC, Intel Xeon).", "r²SCAN single point of a reference in our DFT code, 2 runs (2 atoms): 2 to 5 s each on 8 vCPUs (AMD EPYC)."]}